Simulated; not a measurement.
{"formula": "Dy(OH)2Cl", "space_group": "P2_1/m", "property": "infrared spectrum", "method": {"name": "r²SCAN+rVV10, from the harmonic vibrations at Γ and the Born charges, with the response to a field in r²SCAN", "program": "our DFT code", "known_error": "In our tests of r²SCAN on 200 measured infrared and Raman lines of 41 crystals, half of the frequencies were within 1.6% and nine in ten within 7%, soft ones worst, but no intensity was compared with a measurement; none of those tests used our PAW files with 4f in the core."}, "notes": ["By symmetry, the optical modes are 12Ag + 6Bg, seen in Raman spectra alone; and 5Au + 10Bu, seen in infrared spectra alone.", "Only a few kinds of bond are examined in naming a mode's motion, so it may also stretch others.", "The lines are at their harmonic, transverse frequencies. Stability away from Γ wasn't calculated. Intensities are areas, averaged over directions and for a mole of the formula as it's written. A relative one has the largest as 100, and is null where symmetry forbids the line. Brackets give the direction of the field that is absorbed. Only the main shares of the kinetic energy are given.", "Harmonic stretches of bonds to H lie several per cent above the real ones.", "The remaining notes are on the crystal's structure and ground state.", "Dy is calculated as trivalent, with its 4f electrons held in the core, so their moment and levels are left out. Its PAW file is pslibrary's, regenerated with an added f projector that was set by agreement with VASP.", "The gap in r²SCAN+rVV10 is usually too narrow, but the 4f levels that are left out, above all Pr's and Tb's, can really lie inside a wide gap, and make the real one narrower still."], "caution": "Some of these results are doubtful; see the notes after them.", "structure": {"cell": {"a": 6.092, "b": 3.624, "c": 6.592, "beta": 108.52}, "sites": [["Dy", "2e", 0.2074, 0.25, 0.3814], ["O", "2e", 0.0564, 0.25, 0.6623], ["O", "2e", 0.603, 0.25, 0.4116], ["H", "2e", 0.1633, 0.25, 0.8067], ["H", "2e", 0.6213, 0.25, 0.2711], ["Cl", "2e", 0.7361, 0.25, 0.9328]], "relaxed_in": "r²SCAN+rVV10", "starting_structure": "a measured one from the Crystallography Open Database"}, "values": {"infrared_active_lines": 15, "strongest_line_cm-1": 3710, "its_intensity_km_per_mol": 671, "total_intensity_km_per_mol": 2933, "highest_polar_longitudinal_frequency_cm-1": 3730, "lines": [{"frequency_cm-1": 101, "symmetry": "Bu (⊥ b)", "relative_intensity": 9, "raman_active": false, "kinetic_energy": "Cl 82%, Dy 16%"}, {"frequency_cm-1": 104, "symmetry": "Ag", "relative_intensity": null, "raman_active": true, "kinetic_energy": "Dy 89%"}, {"frequency_cm-1": 111, "symmetry": "Bg", "relative_intensity": null, "raman_active": true, "kinetic_energy": "Dy 94%"}, {"frequency_cm-1": 143, "symmetry": "Au (∥ b)", "relative_intensity": 18, "raman_active": false, "kinetic_energy": "Cl 83%, Dy 17%"}, {"frequency_cm-1": 156, "symmetry": "Ag", "relative_intensity": null, "raman_active": true, "kinetic_energy": "Cl 74%, Dy 23%"}, {"frequency_cm-1": 159, "symmetry": "Bg", "relative_intensity": null, "raman_active": true, "kinetic_energy": "Cl 94%"}, {"frequency_cm-1": 166, "symmetry": "Ag", "relative_intensity": null, "raman_active": true, "kinetic_energy": "Dy 67%, Cl 25%"}, {"frequency_cm-1": 182, "symmetry": "Bu (⊥ b)", "relative_intensity": 23, "raman_active": false, "kinetic_energy": "Cl 76%, Dy 19%"}, {"frequency_cm-1": 200, "symmetry": "Ag", "relative_intensity": null, "raman_active": true, "kinetic_energy": "Cl 83%"}, {"frequency_cm-1": 286, "symmetry": "Au (∥ b)", "relative_intensity": 38, "raman_active": false, "kinetic_energy": "O 81%", "motion": "shifts OH groups"}, {"frequency_cm-1": 294, "symmetry": "Bu (⊥ b)", "relative_intensity": 32, "raman_active": false, "kinetic_energy": "O 82%", "motion": "shifts OH groups"}, {"frequency_cm-1": 308, "symmetry": "Ag", "relative_intensity": null, "raman_active": true, "kinetic_energy": "O 81%", "motion": "shifts OH groups"}, {"frequency_cm-1": 323, "symmetry": "Au (∥ b)", "relative_intensity": 0, "raman_active": false, "kinetic_energy": "O 94%", "motion": "shifts OH groups"}, {"frequency_cm-1": 340, "symmetry": "Bg", "relative_intensity": null, "raman_active": true, "kinetic_energy": "O 98%", "motion": "shifts OH groups"}, {"frequency_cm-1": 354, "symmetry": "Bu (⊥ b)", "relative_intensity": 13, "raman_active": false, "kinetic_energy": "O 85%", "motion": "shifts OH groups"}, {"frequency_cm-1": 369, "symmetry": "Bg", "relative_intensity": null, "raman_active": true, "kinetic_energy": "O 96%", "motion": "shifts OH groups"}, {"frequency_cm-1": 390, "symmetry": "Ag", "relative_intensity": null, "raman_active": true, "kinetic_energy": "O 94%", "motion": "shifts OH groups"}, {"frequency_cm-1": 399, "symmetry": "Bu (⊥ b)", "relative_intensity": 11, "raman_active": false, "kinetic_energy": "O 82%", "motion": "shifts OH groups"}, {"frequency_cm-1": 419, "symmetry": "Ag", "relative_intensity": null, "raman_active": true, "kinetic_energy": "O 92%", "motion": "shifts OH groups"}, {"frequency_cm-1": 444, "symmetry": "Ag", "relative_intensity": null, "raman_active": true, "kinetic_energy": "O 92%", "motion": "shifts OH groups"}, {"frequency_cm-1": 473, "symmetry": "Bu (⊥ b)", "relative_intensity": 8, "raman_active": false, "kinetic_energy": "O 89%", "motion": "shifts OH groups"}, {"frequency_cm-1": 570, "symmetry": "Au (∥ b)", "relative_intensity": 94, "raman_active": false, "kinetic_energy": "H 94%", "motion": "turns OH groups"}, {"frequency_cm-1": 599, "symmetry": "Bg", "relative_intensity": null, "raman_active": true, "kinetic_energy": "H 99%", "motion": "turns OH groups"}, {"frequency_cm-1": 724, "symmetry": "Ag", "relative_intensity": null, "raman_active": true, "kinetic_energy": "H 95%", "motion": "turns OH groups"}, {"frequency_cm-1": 738, "symmetry": "Bu (⊥ b)", "relative_intensity": 60, "raman_active": false, "kinetic_energy": "H 90%", "motion": "turns OH groups"}, {"frequency_cm-1": 739, "symmetry": "Au (∥ b)", "relative_intensity": 0, "raman_active": false, "kinetic_energy": "H 95%", "motion": "turns OH groups"}, {"frequency_cm-1": 750, "symmetry": "Bg", "relative_intensity": null, "raman_active": true, "kinetic_energy": "H 98%", "motion": "turns OH groups"}, {"frequency_cm-1": 790, "symmetry": "Bu (⊥ b)", "relative_intensity": 13, "raman_active": false, "kinetic_energy": "H 92%", "motion": "turns OH groups"}, {"frequency_cm-1": 820, "symmetry": "Ag", "relative_intensity": null, "raman_active": true, "kinetic_energy": "H 91%", "motion": "turns OH groups"}, {"frequency_cm-1": 3696, "symmetry": "Ag", "relative_intensity": null, "raman_active": true, "kinetic_energy": "H 94%", "motion": "stretches O–H"}, {"frequency_cm-1": 3696, "symmetry": "Bu (⊥ b)", "relative_intensity": 19, "raman_active": false, "kinetic_energy": "H 94%", "motion": "stretches O–H"}, {"frequency_cm-1": 3710, "symmetry": "Bu (⊥ b)", "relative_intensity": 100, "raman_active": false, "kinetic_energy": "H 94%", "motion": "stretches O–H"}, {"frequency_cm-1": 3713, "symmetry": "Ag", "relative_intensity": null, "raman_active": true, "kinetic_energy": "H 94%", "motion": "stretches O–H"}]}, "ground_state": {"method": "r²SCAN+rVV10", "program": "our DFT code", "energy_above_hull_meV_per_atom": 0, "magnetic_order_without_4f_moments": "none"}, "notes_on_the_results": {"notes": ["The second strongest line, at 570 cm⁻¹, is 94% as strong as the strongest, so a small error could make them change places.", "The Born charges, as means over directions and each element's atoms, are 3.73 for Dy, −1.72 for O, 0.48 for H and −1.26 for Cl. A line's dipole needn't follow from the mean Born charges, since their principal values run from −2.03 to −1.30 for O and from −1.54 to −0.90 for Cl."]}, "run_times": {"this_property": ["Our DFT code, r²SCAN+rVV10 finite-difference Γ-point phonons with their ground state (12 atoms, 72 k-points): 5.5 min on 16 vCPUs (AMD EPYC).", "Our DFT code, r²SCAN DFPT permittivity and Born charges with their ground state (12 atoms, 72 k-points, 288-point k-mesh for the field's response in a reduced basis, 768-point k-mesh for the sum of the electric susceptibility): 60 s on 16 vCPUs (AMD EPYC).", "Together these used 1.7 vCPU-hours."]}}